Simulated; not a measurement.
{"formula": "Cu4CdZnSn2S8", "space_group": "P-42m", "property": "electric field gradients and quadrupole couplings", "method": {"name": "r²SCAN", "program": "dft", "known_error": "In our tests on 74 crystals, 83 quadrupole couplings of various elements lay typically 10% from the measured ones, and within 25% four times in five, though small ones can be far off."}, "notes": ["The gradients are for atoms at rest. Vzz is the tensor's principal value of largest size. A coupling is the size of eQVzz/h, for the isotope's tabulated quadrupole moment Q (Stone, IAEA, INDC(NDS)-0833, 2021). A site's number counts its element's sites in the structure's order.", "Spin–orbit coupling is left out, which can move the gradients at and beside Sn. In our tests it moved some heavy elements' by next to nothing, and Bi's in Bi₂Se₃ by over half.", "The remaining notes are on the crystal's structure and ground state.", "The ground state's two gaps alone don't show whether spin–orbit coupling has inverted the bands.", "r²SCAN puts Cu's and Ag's filled d levels too high, so such a compound's gap is typically 0.6 to 1.1 eV too narrow, and can close."], "values": {"sites": {"Cu": {"Vzz_1e21_V_per_m2": 1.13, "asymmetry": 0.47, "Vzz_axis": "at right angles to c", "isotope": "63Cu", "quadrupole_coupling_size_MHz": 6.02, "highest_NQR_line_MHz": 3.12}, "Cd": {"Vzz_1e21_V_per_m2": -0.018, "asymmetry": 0.0}, "Zn": {"Vzz_1e21_V_per_m2": 0.97, "asymmetry": 0.0, "isotope": "67Zn", "quadrupole_coupling_size_MHz": 2.86, "highest_NQR_line_MHz": 0.859}, "Sn1": {"Vzz_1e21_V_per_m2": 2.77, "asymmetry": 0.0}, "Sn2": {"Vzz_1e21_V_per_m2": -2.74, "asymmetry": 0.0}, "S1": {"Vzz_1e21_V_per_m2": 10.6, "asymmetry": 0.26, "isotope": "33S", "quadrupole_coupling_size_MHz": 17.8, "highest_NQR_line_MHz": 8.99}, "S2": {"Vzz_1e21_V_per_m2": 10.5, "asymmetry": 0.36, "isotope": "33S", "quadrupole_coupling_size_MHz": 17.7, "highest_NQR_line_MHz": 9.04}}}, "structure": {"cell": {"a": 5.488, "c": 10.894}, "sites": [["Cu", "4m", 0, 0.5, 0.256], ["Cd", "1a", 0, 0, 0], ["Zn", "1b", 0.5, 0.5, 0.5], ["Sn", "1c", 0, 0, 0.5], ["Sn", "1d", 0.5, 0.5, 0], ["S", "4n", 0.2569, 0.2569, 0.142], ["S", "4n", 0.2558, 0.2558, 0.6303]], "relaxed_in": "r²SCAN", "starting_structure": "a calculated one from the Materials Project"}, "ground_state": {"method": "r²SCAN", "program": "dft", "energy_above_hull_meV_per_atom": 10, "magnetic_order": "none"}, "notes_on_the_results": {"notes": ["By Löwdin's projections, Cu's d orbitals hold 9.80 electrons, and dxy + dx²−y² − (dxz + dyz)/2 − dz² is +0.02, with z along the axis of Vzz. These counts move charge from anions to cations, so they compare only between sites with like neighbours, and to about 0.03 electron. A positive imbalance makes Vzz more positive, but uneven p orbitals, which aren't counted, often outweigh it."]}, "run_times": {"this_property": ["r²SCAN single point with electric field gradients (16 atoms, 128 k-points): 25 s on 4 vCPUs (AMD EPYC).", "r²SCAN single point (16 atoms, 128 k-points): 40 s on 4 vCPUs (AMD EPYC).", "Together these used 4.3 vCPU-minutes."]}}